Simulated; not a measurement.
{"formula": "Hf2ZrMn", "space_group": "Cmcm", "property": "altermagnetism and spin splitting", "method": {"name": "r²SCAN", "program": "dft", "known_error": "Its classing of a given order agreed with a second analysis for all 137 antiferromagnets in our tests, so it is as sure as the calculated order and structure."}, "notes": ["The values leave out spin–orbit coupling.", "The remaining notes are on the crystal's structure and ground state.", "r²SCAN can give a metal moments that are too large, or that the real one lacks, and can choose the wrong order."], "caution": "The crystal's structure or ground state is in some doubt; see the notes after the results.", "values": {"is_altermagnet": false, "largest_spin_moment_within_a_sphere_μB": 3.43}, "structure": {"cell": {"a": 3.197, "b": 11.41, "c": 9.04}, "sites": [["Hf", "8f", 0, 0.1331, 0.0399], ["Zr", "4c", 0, 0.455, 0.25], ["Mn", "4c", 0, 0.743, 0.25]], "relaxed_in": "r²SCAN", "starting_structure": "a calculated one from the Alexandria database"}, "ground_state": {"method": "r²SCAN", "program": "dft", "energy_above_hull_meV_per_atom": 95, "magnetic_order": "antiferromagnetic"}, "notes_on_the_results": {"notes": ["In the calculated order, spins are parallel out to 3.20 Å, and opposed in all of the Mn–Mn pairs at 4.80 Å and in none at 5.92 Å. The real crystal's pattern can be another.", "It isn't an altermagnet, since an inversion takes one spin's atoms to the other's, which makes the two spins' bands the same at every k-point. None of the orders that were searched is one.", "The remaining notes are on the crystal's structure and ground state.", "Against the structure on which the magnetic orders were first compared, the lowest one's relaxation strains the crystal by up to 1.9%."]}}